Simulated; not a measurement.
{"formula": "SrCaSeS", "space_group": "R3m", "property": "lattice thermal conductivity", "of": {"temperature_K": 600}, "method": {"name": "the phonons' Boltzmann equation with three-phonon, four-phonon and isotope scattering, and wave-like tunnelling between branches, on forces from r²SCAN+rVV10", "program": "The DFT code, phono3py 4.13 and FourPhonon 1.3, with our own scripts for the force constants", "known_error": "In our test of r²SCAN near 300 K on 44 crystals that are bonded in three dimensions, it lay typically 13% above single crystals' measured values and 50% above polycrystals', and one in ten was off by a factor of 2."}, "notes": ["Sr and Ca are ordered here on sites with like surroundings, over which a real sample may mix them at random. The conductivity is the ordered model's. Scattering by disorder is left out, so the disordered alloy's may be several times lower, above all where it mixes unlike masses.", "The conductivity is a mean over directions, for the perfect lattice as it is at 0 K, whether or not that survives to this temperature.", "The force constants were fitted to the forces in 150 randomly displaced supercells, with Born charges found by perturbation theory with r²SCAN.", "The strongest bonds set the cubic forces' share, which says little of a loosely held atom.", "The carriers' medians are weighted by the heat that each mode carries, and that of the free path needn't be the product of the other two. These medians follow whichever modes still carry the heat, so more scattering can raise them.", "Branches are counted from the lowest at each wavevector.", "The phonons' mesh has 3,249 wavevectors, and a listed mode's share of the heat is that of all its equivalent wavevectors together. The modes nearest Γ also stand for the longer waves that the mesh misses, so their shares, and those of the lowest frequencies, depend on the mesh.", "Tunnelling between branches is in the conductivity, and is left out of the shares of the heat and of the medians.", "Wavevectors q are in the reciprocal axes of the conventional cell.", "The remaining notes are on the crystal's structure and ground state.", "The gap in r²SCAN+rVV10 is typically 20 to 30% too narrow, by our tests."], "structure": {"cell": {"a": 4.212, "c": 20.676}, "sites": [["Sr", "3a", 0, 0, 0], ["Ca", "3a", 0, 0, 0.4944], ["Se", "3a", 0, 0, 0.2425], ["S", "3a", 0, 0, 0.7513]], "relaxed_in": "r²SCAN+rVV10", "starting_structure": "a calculated one from the Alexandria database"}, "values": {"conductivity_W_per_m_K": 3.4, "conductivity_by_axis_W_per_m_K": {"a": 3.5, "b": 3.5, "c": 3.3}, "isotopically_pure_conductivity_W_per_m_K": 3.5, "conductivity_in_100_nm_grains_W_per_m_K": 2.7, "conductivity_by_axis_within_one_100_nm_grain_W_per_m_K": {"a": 2.8, "b": 2.8, "c": 2.4}, "frequency_below_which_heat_is_carried_in_100_nm_grains_cm-1": {"50%": 76, "90%": 144}, "percent_of_heat_by_the_lowest_three_branches_in_100_nm_grains": 78, "lattice_thermal_diffusivity_mm2_per_s": 2.2, "isochoric_heat_capacity_MJ_per_m3_K": 1.54, "heat_carriers": {"median_free_path_nm": 16, "median_speed_km_per_s": 2.4, "median_lifetime_ps": 5.9, "percent_of_heat_capacity_that_carries_half_the_heat": 2.9}, "frequency_below_which_heat_is_carried_cm-1": {"50%": 68, "90%": 136}, "percent_of_heat_by_frequency_cm-1": {"0 to 40": 23, "40 to 60": 19, "60 to 80": 20, "80 to 100": 17, "100 to 120": 7, "120 to 140": 6, "140 to 160": 3, "160 to 180": 2, "over 180": 4}, "percent_of_heat_by_branch": {"1": 38, "2": 23, "3": 22, "4": 5, "5": 5, "6": 1, "7 to 12": 6}, "modes_that_carry_the_most_heat": [{"branch": 1, "at": "q = (1/19, 1/19, 0)", "equivalent_wavevectors": 6, "frequency_cm-1": 23, "speed_km_per_s": 2.7, "lifetime_ps": 120, "percent_of_heat": 2.6}, {"branch": 3, "at": "q = (0, 0, 1/3)", "equivalent_wavevectors": 2, "frequency_cm-1": 27, "speed_km_per_s": 4.9, "lifetime_ps": 68, "percent_of_heat": 2.6}, {"branch": 1, "at": "q = (0, 1/19, 1/3)", "equivalent_wavevectors": 6, "frequency_cm-1": 20, "speed_km_per_s": 2.8, "lifetime_ps": 70, "percent_of_heat": 2.0}, {"branch": 1, "at": "q = (1/19, 1/19, 2/3)", "equivalent_wavevectors": 12, "frequency_cm-1": 37, "speed_km_per_s": 2.6, "lifetime_ps": 56, "percent_of_heat": 1.9}, {"branch": 3, "at": "q = (1/19, 0, 0)", "equivalent_wavevectors": 6, "frequency_cm-1": 25, "speed_km_per_s": 5.2, "lifetime_ps": 14, "percent_of_heat": 1.4}, {"branch": 1, "at": "q = (1/19, 0, 1/3)", "equivalent_wavevectors": 6, "frequency_cm-1": 20, "speed_km_per_s": 2.8, "lifetime_ps": 53, "percent_of_heat": 1.4}, {"branch": 2, "at": "q = (1/19, 0, 1/3)", "equivalent_wavevectors": 6, "frequency_cm-1": 20, "speed_km_per_s": 3.0, "lifetime_ps": 41, "percent_of_heat": 1.3}, {"branch": 1, "at": "q = (2/19, 1/19, 1/3)", "equivalent_wavevectors": 12, "frequency_cm-1": 37, "speed_km_per_s": 2.5, "lifetime_ps": 32, "percent_of_heat": 1.0}], "heat_capacity_weighted_anharmonic_linewidth_percent_of_frequency": 2.3, "cubic_forces_at_classical_thermal_displacements_percent_of_harmonic": 25, "four_phonon_percent_of_heat_carrying_phonons_scattering": 14, "tunnelling_percent_of_conductivity": 3}, "ground_state": {"method": "r²SCAN+rVV10", "program": "dft", "energy_above_hull_meV_per_atom": 30, "magnetic_order": "none"}, "notes_on_the_results": {"notes": ["The conductivity would be 22% higher without four-phonon scattering, and 1% lower in the relaxation-time approximation.", "Our own correction for the longest sound waves, which phono3py's mesh samples poorly, gives 6% of the conductivity.", "The grains' walls are taken to scatter every phonon. The conductivity in grains includes 0.12 W/(m K) of tunnelling, which was calculated again with the walls' scattering added to the modes' widths. The values by axis within one grain include tunnelling.", "Tunnelling isn't calculated again for the mean values without four-phonon scattering and with one isotope of each element, but is held at 0.12 W/(m K).", "By the fitted force constants, the lowest optical mode at Γ is 124 cm⁻¹, moving the atoms mostly perpendicular to c, with 57% of its kinetic energy on Sr, 25% on Se and 18% on Ca; and the lowest mode of the waves that double the cell, at q = (0, 0, 3/2), is 69 cm⁻¹, moving the atoms mostly perpendicular to c, with 57% of its kinetic energy on Sr and 38% on Se. A mode can be low because its atoms are heavy, so these shares needn't show which atom is held most loosely.", "A separate calculation of its harmonic spectrum, by frozen waves, found no imaginary mode at its own wavevectors."]}, "run_times": {"this_property": ["Drawing of randomly displaced supercells: 1 s on 4 vCPUs (Intel Xeon).", "r²SCAN+rVV10 single point, 58 runs: from 8 s (28 atoms, 12 k-points) to 23 s (32 atoms, 24 k-points) on 16 vCPUs, summing to 11 min.", "r²SCAN+rVV10 single point, 96 runs: from 9 s (16 atoms, 2×2×2 k-mesh) to 29 s (28 atoms, 8 k-points) on 4 vCPUs (AMD EPYC), summing to 26 min.", "r²SCAN DFPT permittivity and Born charges with their ground state (4 atoms, 108 k-points, further k-points of its own for the field's response): 21 s on 4 vCPUs (AMD EPYC).", "phono3py and FourPhonon, phonon Boltzmann transport with three-phonon scattering and randomly sampled four-phonon processes, after a fit of force constants to given forces (4 atoms, 3,249 three-phonon q-points): 2.1 min on 16 vCPUs (AMD EPYC).", "Together these used 5.2 vCPU-hours."]}}